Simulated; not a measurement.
{"formula": "La10Ga3Sb3", "space_group": "P-62m", "property": "magnetic moments under pressure", "method": {"name": "r²SCAN, from cells of slightly less and more volume with the shape and atoms relaxed, at 0 K", "program": "dft", "known_error": "In our tests of r²SCAN on three strongly magnetic metals, the net moment's fall with pressure was within 12% of the measured one in two of them, but three times too small in YFe₂, and in 29 crystals whose d ln m/d ln V was 1 or more, another meta-GGA found no magnetic order in half, and typically differed by a factor of two in the rest."}, "notes": ["The values leave out spin–orbit coupling.", "The remaining notes are on the crystal's structure and ground state.", "r²SCAN can give a metal moments that are too large, or that the real one lacks, and can choose the wrong order."], "caution": "Some of these results are doubtful; see the notes after them.", "values": {"log_moment_slope_with_log_volume": null, "hydrostatic_bulk_modulus_GPa": 43.7}, "structure": {"cell": {"a": 9.432, "c": 6.817}, "sites": [["La", "3f", 0.2664, 0, 0], ["La", "3g", 0.74, 0, 0.5], ["La", "4h", "1/3", "2/3", 0.2491], ["Ga", "3f", 0.6205, 0, 0], ["Sb", "3g", 0.3846, 0, 0.5]], "relaxed_in": "r²SCAN", "starting_structure": "a calculated one from the Alexandria database"}, "ground_state": {"method": "r²SCAN", "program": "dft", "energy_above_hull_meV_per_atom": 59, "magnetic_order": "ferromagnetic", "kind_of_order_is_decided_in_this_method": false}, "notes_on_the_results": {"notes": ["With 2% less and more volume (steps of 0.02 in ln V), and the shape and atoms relaxed, in the same magnetic order, the pressure changes by +0.87 and −0.87 GPa, which is a bulk modulus of 43.7 GPa. Each 1% of volume changes a by 0.19% and c by 0.62%.", "The integral of the spin density's size, which is 0.40 μB per atom, changes by +0.93% when squeezed and by −0.06% when stretched. Those make no single slope, as where the spin state changes. The squeezed side alone gives a d ln m/d ln V of −0.47 and the stretched side −0.03, and neither counts as a result.", "The remaining notes are on the crystal's structure and ground state.", "The magnetic order is undecided, since the lowest states are too close to rank with confidence."]}, "run_times": {"this_property": ["r²SCAN relaxation in a fixed cell, 5 runs (16 atoms, 216 k-points, spin-polarised): from 2.2 min (1 step) to 7.5 min (5 steps) on 16 vCPUs (Intel Xeon), summing to 28 min."]}}